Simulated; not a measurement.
{"material": "amorphous SiO₂/largely crystalline HfO₂ with an oxide layer of 75% Sn and 25% Li", "family": "dipole layers between amorphous silica and largely crystalline hafnia", "design": {"dopant": "Sn", "codopant": "Li", "share": 25}, "added_cations_1e14_per_cm2": {"Li": 1.81, "Sn": 5.44}, "method": "Learned potentials made this structure. NEP89 quenched the two films, and PET-MAD relaxed them, and then, with every mass set to 25 u, melted the middle of the stack at 5000 K, held it at 3200 K for 4.5 ps, cooled it to 1400 K in 9 ps and then to 100 K, and relaxed it. r²SCAN at 500 eV (PAW, Γ point, dipole correction) then relaxed it for up to 12 steps, towards 0.12 eV/Å. Atoms tagged 0 stayed where the potentials put them, and those tagged 2 moved as one body. The undoped stacks' and crystalline oxides' values were calculated beforehand in the DFT code, with the same PAW files. A threshold shift is the vacuum step of a blank, which is the same stack with a layer of HfO₂, less this stack's.", "check_against_measurements": "This method missed its check: for six elements, differences between mean shifts were 0.32 V off, where 0.25 was allowed and predicting no change gives 0.44. That supports a large change's direction, and not its size. The other quantities are unchecked. No measured shift was compared for Li. No measured shift was compared for Sn.", "limits": "There is no silicon channel, gate metal or fixed charge, and the layer was put at the interface by hand. The potentials have no explicit long-range electrostatics. PET-MAD's energies favour large dipoles more than r²SCAN's do, so it probably exaggerates differences between layers. The slab's free faces can set its gap. The melt's height is fixed by an assumed volume for each oxide, which the added thickness mostly repeats.", "note": "This is one small glass. Its step scatters from glass to glass by 0.6 to 1.2 V, depending on the layer, so only the mean of many is a prediction. A state's shares are as the DFT code divides it among the atoms, and another division would give other shares.", "zero_of_the_shifts": "The blank only adds HfO₂ to HfO₂, which should shift nothing, yet its vacuum step lies 0.26 ± 0.05 V from that of the stack with no layer, for an unknown cause. So the zero of these shifts is unsure by about that much, and those from the blank were mostly more negative than the measured ones.", "threshold_shift_of_all_cells_V": {"mean": -0.307, "standard_error": 0.076, "cells": 122, "mean_from_the_stack_with_no_layer": -0.059}, "r2SCAN": {"vacuum_step_hafnia_less_silica_eV": -2.804, "slab_gap_eV": 2.633, "highest_filled_state_shares": {"O": 0.96, "Si": 0.03, "Hf": 0.0, "Li": 0.0, "Sn": 0.01}, "lowest_empty_state_shares": {"O": 0.56, "Si": 0.01, "Hf": 0.08, "Li": 0.0, "Sn": 0.35}, "threshold_shift_V": 0.979, "largest_force_left_eV_per_angstrom": 0.248, "dopants": {"Li": {"effective_coordination_number": 3.26, "oxygen_bond_angstrom": 2.004, "share_of_its_oxygens_on_Si": 0.5, "share_of_its_oxygens_on_Hf": 0.33}, "Sn": {"effective_coordination_number": 5.13, "oxygen_bond_angstrom": 2.04, "share_of_its_oxygens_on_Si": 0.38, "share_of_its_oxygens_on_Hf": 0.54}}, "Si_O_Si_bridges": 42, "oxygens_on_one_Si": 12, "O_O_bonds": 0}, "structure_from_the_learned_potentials": {"cell_angstrom": [10.5, 10.5, 29.0], "elements": "O Si O O O O O O Si Si O O O Si O O O Si O O Si O O O Si Si O Si Si Si Si O O O O O O Si Si O Si O Si O O O O O Si Si O O O Si O O O Si O O Si O Si O O Si Si O O O O O Hf O O O Hf O O O O O O O O O Hf O Hf O O O O O O O Hf O O O O O Hf O Hf O O O Hf O Hf Hf Hf O O O Hf O Hf Hf O O O Hf Hf O Hf O Hf O O Hf O O O Hf O Hf Hf Hf O Hf O O O O O O O O Li O Li Sn Sn Sn Sn Sn O O O O O Sn O", "tags": "110000110001111101010001101100011000100010010101110001001001010101101000212111222211222212122122111221111212222212121111211221222122111112122111111111111111111111111", "positions_angstrom": [[1.149, 3.935, 11.79], [0.699, 1.179, 9.515], [7.84, 9.416, 5.874], [8.157, 5.403, 7.664], [1.144, 0.239, 6.121], [3.814, 4.537, 5.862], [7.022, 8.912, 10.612], [6.95, 0.932, 9.863], [5.002, 1.686, 6.396], [2.759, 5.348, 6.824], [5.724, 2.92, 5.651], [9.062, 3.077, 12.186], [4.672, 10.351, 10.263], [4.04, 0.647, 11.59], [8.79, 5.009, 14.177], [8.114, 7.355, 12.796], [7.448, 3.324, 9.172], [10.16, 3.649, 11.134], [1.737, 1.59, 8.243], [3.295, 10.008, 12.452], [8.158, 5.497, 6.036], [0.932, 2.723, 5.923], [3.029, 6.828, 6.243], [9.428, 4.75, 10.115], [0.08, 9.616, 11.697], [9.995, 9.21, 8.926], [10.141, 8.593, 10.441], [2.634, 3.261, 12.005], [6.322, 9.556, 6.44], [4.019, 7.942, 6.858], [8.679, 4.283, 8.714], [5.332, 5.666, 10.183], [0.826, 9.311, 13.096], [1.177, 5.092, 6.723], [6.14, 9.698, 8.058], [0.122, 8.522, 5.878], [2.894, 2.808, 13.543], [4.744, 5.787, 8.72], [5.435, 4.437, 6.105], [9.903, 0.354, 8.976], [8.539, 6.68, 14.244], [5.652, 0.36, 5.78], [0.051, 3.935, 6.501], [3.33, 1.002, 18.107], [9.838, 3.474, 7.896], [5.243, 3.011, 10.278], [8.956, 8.503, 7.914], [2.988, 1.887, 11.169], [2.021, 2.64, 14.866], [6.25, 2.286, 9.27], [4.578, 7.365, 8.295], [5.369, 8.294, 6.026], [9.338, 4.465, 5.547], [7.667, 8.822, 12.16], [8.583, 6.984, 5.636], [2.973, 9.179, 6.768], [0.069, 2.494, 10.108], [1.333, 9.26, 6.725], [5.412, 1.902, 7.942], [3.733, 4.42, 11.761], [9.041, 8.372, 6.292], [6.526, 9.291, 13.16], [1.845, 1.586, 6.623], [8.963, 9.91, 12.156], [5.596, 4.886, 7.667], [5.237, 4.367, 11.178], [6.167, 9.988, 9.695], [3.397, 1.702, 6.214], [0.964, 0.251, 10.878], [3.217, 5.222, 8.407], [0.969, 8.95, 8.281], [6.674, 5.241, 5.406], [6.393, 7.957, 23.167], [1.161, 2.421, 19.756], [10.349, 6.218, 23.541], [1.448, 7.629, 18.36], [7.758, 9.682, 17.537], [1.743, 4.896, 18.983], [2.291, 9.715, 23.588], [5.096, 9.706, 23.537], [2.61, 4.459, 21.764], [10.39, 4.47, 21.577], [9.161, 9.702, 19.981], [3.878, 2.82, 19.886], [2.292, 6.209, 23.582], [7.866, 0.96, 21.776], [6.392, 0.958, 23.164], [7.538, 9.711, 23.594], [10.353, 4.319, 19.441], [10.396, 0.962, 21.58], [4.038, 8.009, 17.869], [10.342, 2.722, 23.531], [2.616, 0.96, 21.773], [1.056, 9.995, 19.01], [5.146, 7.952, 21.579], [7.868, 7.964, 21.783], [7.752, 6.17, 17.486], [8.829, 0.923, 17.978], [4.031, 4.424, 17.864], [5.139, 4.456, 21.571], [2.286, 2.714, 23.583], [9.108, 2.647, 19.934], [5.049, 1.095, 19.338], [6.789, 7.924, 17.839], [2.424, 2.946, 18.314], [10.398, 7.976, 21.588], [4.056, 6.266, 19.866], [7.862, 4.466, 21.771], [3.73, 6.209, 22.054], [7.533, 2.711, 23.582], [8.98, 6.214, 22.067], [1.142, 4.463, 23.16], [2.889, 6.223, 18.013], [5.145, 0.953, 21.576], [0.414, 3.208, 17.559], [5.095, 6.202, 23.533], [5.427, 8.021, 19.396], [7.216, 10.319, 15.812], [10.336, 8.134, 19.448], [0.539, 7.5, 16.238], [5.091, 2.71, 23.53], [9.977, 7.341, 14.618], [8.394, 2.934, 16.069], [1.148, 7.964, 23.171], [1.142, 0.963, 23.165], [6.583, 6.188, 19.481], [3.731, 9.71, 22.059], [7.538, 6.207, 23.592], [8.976, 2.715, 22.057], [9.828, 5.892, 16.869], [10.348, 9.722, 23.552], [3.726, 2.71, 22.053], [2.05, 6.218, 16.233], [6.428, 2.764, 19.678], [6.366, 10.049, 19.026], [7.757, 2.704, 18.1], [9.435, 8.362, 17.572], [6.388, 4.459, 23.159], [10.267, 0.966, 19.494], [8.984, 9.715, 22.071], [2.616, 7.962, 21.776], [5.429, 4.562, 19.495], [3.973, 9.676, 19.872], [9.622, 6.295, 19.871], [5.749, 3.617, 14.58], [1.398, 1.155, 14.945], [0.864, 3.75, 14.738], [4.212, 10.493, 15.111], [1.856, 9.153, 16.081], [8.63, 4.474, 18.399], [8.305, 1.254, 11.937], [5.221, 1.275, 12.5], [8.532, 1.185, 15.287], [9.959, 4.119, 15.979], [5.06, 3.394, 16.334], [2.72, 9.572, 17.98], [7.496, 3.55, 13.519], [2.399, 10.092, 14.212], [6.495, 4.498, 12.139], [5.85, 1.887, 17.427], [3.02, 2.929, 16.167], [7.556, 6.734, 15.551], [6.442, 4.524, 17.435], [5.935, 0.348, 14.163], [7.552, 1.565, 13.749]]}, "structure_after_r2SCAN": {"cell_angstrom": [10.5, 10.5, 29.0], "elements": "O Si O O O O O O Si Si O O O Si O O O Si O O Si O O O Si Si O Si Si Si Si O O O O O O Si Si O Si O Si O O O O O Si Si O O O Si O O O Si O O Si O Si O O Si Si O O O O O Hf O O O Hf O O O O O O O O O Hf O Hf O O O O O O O Hf O O O O O Hf O Hf O O O Hf O Hf Hf Hf O O O Hf O Hf Hf O O O Hf Hf O Hf O Hf O O Hf O O O Hf O Hf Hf Hf O Hf O O O O O O O O Li O Li Sn Sn Sn Sn Sn O O O O O Sn O", "tags": "110000110001111101010001101100011000100010010101110001001001010101101000212111222211222212122122111221111212222212121111211221222122111112122111111111111111111111111", "positions_angstrom": [[1.137, 4.162, 11.55], [0.666, 1.231, 9.519], [7.84, 9.416, 5.874], [8.157, 5.403, 7.664], [1.144, 0.239, 6.121], [3.814, 4.537, 5.862], [6.777, 9.011, 10.553], [6.835, 0.999, 9.913], [5.002, 1.686, 6.396], [2.759, 5.348, 6.824], [5.724, 2.92, 5.651], [9.1, 3.224, 12.181], [4.482, 10.464, 10.066], [3.849, 0.783, 11.355], [8.589, 5.327, 13.906], [7.65, 7.468, 12.501], [7.448, 3.324, 9.172], [10.13, 3.762, 11.062], [1.737, 1.59, 8.243], [3.087, 10.196, 12.268], [8.158, 5.497, 6.036], [0.932, 2.723, 5.923], [3.029, 6.828, 6.243], [9.386, 4.845, 10.074], [-0.088, 9.678, 11.681], [9.995, 9.21, 8.926], [10.111, 8.613, 10.446], [2.539, 3.373, 11.77], [6.322, 9.556, 6.44], [4.019, 7.942, 6.858], [8.679, 4.283, 8.714], [5.313, 5.749, 10.193], [0.655, 9.412, 13.111], [1.177, 5.092, 6.723], [6.14, 9.698, 8.058], [0.122, 8.522, 5.878], [2.576, 2.774, 13.276], [4.744, 5.787, 8.72], [5.435, 4.437, 6.105], [9.903, 0.354, 8.976], [8.103, 6.915, 13.942], [5.652, 0.36, 5.78], [0.051, 3.935, 6.501], [2.889, 1.45, 17.762], [9.838, 3.474, 7.896], [5.184, 3.149, 10.195], [8.956, 8.503, 7.914], [2.826, 2.033, 10.866], [1.616, 2.893, 14.541], [6.203, 2.355, 9.258], [4.578, 7.365, 8.295], [5.369, 8.294, 6.026], [9.338, 4.465, 5.547], [7.387, 9.024, 12.07], [8.583, 6.984, 5.636], [2.973, 9.179, 6.768], [-0.038, 2.526, 10.1], [1.333, 9.26, 6.725], [5.412, 1.902, 7.942], [3.703, 4.474, 11.765], [9.041, 8.372, 6.292], [6.335, 9.57, 13.128], [1.845, 1.586, 6.623], [8.791, 9.97, 12.055], [5.596, 4.886, 7.667], [5.199, 4.45, 11.162], [6.014, 10.092, 9.626], [3.397, 1.702, 6.214], [0.824, 0.342, 10.942], [3.217, 5.222, 8.407], [0.969, 8.95, 8.281], [6.674, 5.241, 5.406], [5.937, 8.433, 22.708], [0.756, 2.945, 19.389], [9.893, 6.694, 23.082], [1.128, 8.085, 18.032], [7.441, 10.128, 17.327], [1.335, 5.371, 18.506], [1.835, 10.191, 23.129], [4.64, 10.182, 23.078], [2.154, 4.935, 21.305], [9.934, 4.946, 21.118], [8.72, 10.171, 19.495], [3.478, 3.302, 19.451], [1.836, 6.685, 23.123], [7.409, 1.436, 21.317], [5.935, 1.434, 22.705], [7.081, 10.187, 23.135], [9.96, 4.805, 18.992], [9.94, 1.437, 21.122], [3.711, 8.434, 17.423], [9.886, 3.198, 23.072], [2.159, 1.436, 21.314], [0.669, 10.448, 18.676], [4.69, 8.427, 21.12], [7.412, 8.44, 21.324], [7.365, 6.539, 17.118], [8.506, 1.419, 17.543], [3.623, 4.867, 17.378], [4.683, 4.932, 21.112], [1.829, 3.19, 23.124], [8.689, 3.117, 19.49], [4.642, 1.521, 18.928], [6.523, 8.341, 17.516], [2.026, 3.411, 17.912], [9.942, 8.452, 21.129], [3.636, 6.706, 19.418], [7.406, 4.942, 21.312], [3.274, 6.684, 21.595], [7.077, 3.187, 23.123], [8.524, 6.69, 21.608], [0.686, 4.939, 22.702], [2.505, 6.682, 17.517], [4.689, 1.429, 21.117], [0.032, 3.607, 17.167], [4.639, 6.678, 23.074], [5.044, 8.417, 18.962], [6.884, 10.768, 15.639], [9.959, 8.603, 19.001], [0.131, 8.021, 15.773], [4.634, 3.185, 23.071], [9.414, 7.783, 14.307], [8.15, 3.31, 15.547], [0.692, 8.44, 22.712], [0.686, 1.439, 22.706], [6.157, 6.552, 19.031], [3.275, 10.186, 21.6], [7.082, 6.683, 23.133], [8.519, 3.191, 21.598], [9.502, 6.365, 16.54], [9.891, 10.198, 23.093], [3.27, 3.186, 21.594], [1.604, 6.684, 15.783], [6.044, 3.207, 19.279], [5.943, 10.452, 18.722], [7.348, 3.115, 17.673], [9.157, 8.894, 17.126], [5.932, 4.934, 22.7], [9.909, 1.468, 19.053], [8.528, 10.19, 21.612], [2.16, 8.438, 21.317], [4.984, 4.956, 19.045], [3.529, 10.091, 19.435], [9.149, 6.767, 19.39], [5.569, 3.174, 14.351], [0.953, 1.441, 14.717], [0.594, 4.106, 14.366], [3.93, 10.906, 14.908], [1.547, 9.578, 15.822], [8.258, 4.852, 17.897], [8.252, 1.376, 11.654], [4.997, 1.472, 12.239], [8.438, 1.36, 15.016], [9.694, 4.602, 15.59], [4.636, 3.668, 15.929], [2.346, 9.992, 17.654], [7.488, 3.594, 13.45], [2.18, 10.472, 13.994], [6.413, 4.592, 12.173], [5.43, 2.243, 17.111], [2.622, 3.266, 15.812], [7.064, 6.901, 15.201], [6.043, 4.834, 16.981], [5.696, 0.747, 13.965], [7.475, 1.628, 13.408]]}, "run_times": ["melt and quench of 2 cells with the learned potential PET-MAD, 64 runs (165 atoms): 2,043 to 7,352 s each on 4 vCPUs (AMD EPYC, Intel Xeon).", "r²SCAN relaxation, 126 runs (165 atoms): 115 to 735 s each on 16 vCPUs (AMD EPYC, Intel Xeon).", "HSE06 single point, 3 runs (165 atoms): 440 to 572 s each on 16 vCPUs (AMD EPYC)."]}